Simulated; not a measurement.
{"formula": "Au3In2Sn", "space_group": "P2_1/m", "property": "electric field gradients and quadrupole couplings", "method": {"name": "r²SCAN", "program": "dft", "known_error": "These runs use's own PAW data, which differ from the ground state's."}, "notes": ["The gradients are for atoms at rest. Vzz is the tensor's principal value of largest size. A coupling is the size of eQVzz/h, for the isotope's tabulated quadrupole moment Q (Stone, IAEA, INDC(NDS)-0833, 2021). A site's number counts its element's sites in the structure's order.", "Spin–orbit coupling is left out, which can move the gradients at and beside Au, In and Sn. In our tests it moved some heavy elements' by next to nothing, and Bi's in Bi₂Se₃ by over half."], "caution": "Some of these results are doubtful; see the notes after them.", "values": {"sites": {"Au1": {"Vzz_1e21_V_per_m2": 9.04, "asymmetry": 0.4, "Vzz_axis": "at 71° to its shortest bond (to In)", "isotope": "197Au", "quadrupole_coupling_size_MHz": 120, "highest_NQR_line_MHz": 61.4}, "Au2": {"Vzz_1e21_V_per_m2": 6.91, "asymmetry": 0.54, "Vzz_axis": "at 40° to its shortest bond (to In)", "isotope": "197Au", "quadrupole_coupling_size_MHz": 91.4, "highest_NQR_line_MHz": 47.9}, "Au3": {"Vzz_1e21_V_per_m2": 6.74, "asymmetry": 0.29, "Vzz_axis": "at 64° to its shortest bond (to In)", "isotope": "197Au", "quadrupole_coupling_size_MHz": 89.2, "highest_NQR_line_MHz": 45.2}, "In1": {"Vzz_1e21_V_per_m2": 4.34, "asymmetry": 0.67, "isotope": "115In", "quadrupole_coupling_size_MHz": 81.1, "highest_NQR_line_MHz": 13.0}, "In2": {"Vzz_1e21_V_per_m2": -5.59, "asymmetry": 0.49, "isotope": "115In", "quadrupole_coupling_size_MHz": 104, "highest_NQR_line_MHz": 17.1}, "Sn": {"Vzz_1e21_V_per_m2": 3.99, "asymmetry": 0.34}}}, "structure": {"cell": {"a": 6.879, "b": 4.333, "c": 9.302, "beta": 101.07}, "sites": [["Au", "2e", 0.1465, 0.25, 0.1639], ["Au", "2e", 0.2484, 0.25, 0.5002], ["Au", "2e", 0.3471, 0.25, 0.831], ["In", "2e", 0.5496, 0.25, 0.334], ["In", "2e", 0.7434, 0.25, -0.002], ["Sn", "2e", 0.947, 0.25, 0.6668]], "relaxed_in": "r²SCAN", "starting_structure": "a calculated one from the Alexandria database"}, "ground_state": {"method": "r²SCAN", "program": "dft", "energy_above_hull_meV_per_atom": 65, "magnetic_order": "none"}, "notes_on_the_results": {"notes": ["At Au1, a coarser mesh of k-points changes the gradient by 7%.", "At Au2, a coarser mesh of k-points changes the gradient by 8%.", "At Au3, a coarser mesh of k-points changes the gradient by 16%.", "By Löwdin's projections in the DFT code, Au1's d orbitals hold 9.65 electrons, and dxy + dx²−y² − (dxz + dyz)/2 − dz² is −0.02, with z along the axis of Vzz; Au2's d orbitals hold 9.64 electrons, and dxy + dx²−y² − (dxz + dyz)/2 − dz² is −0.01, with z along the axis of Vzz; Au3's d orbitals hold 9.65 electrons, and dxy + dx²−y² − (dxz + dyz)/2 − dz² is −0.01, with z along the axis of Vzz. These counts move charge from anions to cations, so they compare only between sites with like neighbours, and to about 0.03 electron. A positive imbalance makes Vzz more positive, but uneven p orbitals, which aren't counted, often outweigh it.", "The gradient at Au1, Au2 and Au3 is less sure than the known error says. Those of linear gold(I) were 11 to 38% too small, and those of square-planar gold(III) up to 1.9 mm/s off, most of all where the measured one is near zero.", "At In1, In2 and Sn, a coarser mesh of k-points may change the gradient by up to a quarter, or by 0.04 × 10²¹ V/m² where it is small."]}, "run_times": {"this_property": ["r²SCAN single point with electric field gradients (12 atoms, 700 k-points): 40 s on 16 vCPUs (Intel Xeon).", "r²SCAN single point with electric field gradients on a coarser k-mesh as a check (12 atoms, 320 k-points): 68 s on 4 vCPUs (Intel Xeon).", "r²SCAN single point (12 atoms, 320 k-points): 39 s on 16 vCPUs (Intel Xeon).", "Together these used 26 vCPU-minutes."]}}